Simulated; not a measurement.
{"formula": "NiTa8Se8", "space_group": "Pnma", "property": "Bader charges", "method": {"name": "r²SCAN, with Bader's analysis of the density", "program": "our DFT code", "known_error": "In our tests on over 100 crystals, our DFT code's and VASP's mean charges of an element differed by 0.01 e in the median, and by about 0.3 e at most, in perchlorates, where our DFT code's match a calculation with all the electrons."}, "notes": ["Sites are numbered by element in the order of the structure's list, and are given only where an element's atoms differ by 0.05 e or more.", "A Bader charge is not an oxidation state: in a salt it's usually smaller, and in an alloy it also counts how the atoms share the space.", "Our own script averages the atoms' charges, and gives any maximum of the density on a bond between two like atoms of a non-metal or metalloid to those atoms.", "Electrons between the atoms, as in an electride, count as an atom's unless the density has a maximum there.", "The values leave out spin–orbit coupling."], "caution": "The crystal's structure or ground state is in some doubt; see the notes after the results.", "values": {"mean_charges_e": {"Ni": -1.45, "Ta": 1.1, "Se": -0.92}, "charges_of_unlike_sites_e": {"Ta1": 1.06, "Ta2": 0.89, "Ta3": 0.92, "Ta4": 1.31, "Ta5": 1.15, "Ta6": 1.17, "Ta7": 1.05, "Ta8": 1.26, "Se1": -0.85, "Se2": -1.0, "Se3": -0.85, "Se4": -1.06, "Se5": -0.87, "Se6": -0.92, "Se7": -0.84, "Se8": -0.97}, "mean_basin_volumes_Å3": {"Ni": 14.7, "Ta": 15.1, "Se": 24.9}}, "structure": {"cell": {"a": 22.755, "b": 3.471, "c": 16.959}, "sites": [["Ni", "4c", 0.0565, 0.25, 0.2069], ["Ta", "4c", 0.0151, 0.25, 0.8362], ["Ta", "4c", 0.0449, 0.25, 0.0398], ["Ta", "4c", 0.1674, 0.25, 0.2877], ["Ta", "4c", 0.247, 0.25, 0.5462], ["Ta", "4c", 0.3136, 0.25, 0.9344], ["Ta", "4c", 0.3763, 0.25, 0.6552], ["Ta", "4c", 0.4401, 0.25, 0.8154], ["Ta", "4c", 0.4509, 0.25, 0.1985], ["Se", "4c", 0.0288, 0.25, 0.5894], ["Se", "4c", 0.1003, 0.25, 0.4212], ["Se", "4c", 0.1165, 0.25, 0.7662], ["Se", "4c", 0.1619, 0.25, 0.0468], ["Se", "4c", 0.2637, 0.25, 0.3901], ["Se", "4c", 0.2696, 0.25, 0.7084], ["Se", "4c", 0.3321, 0.25, 0.0859], ["Se", "4c", 0.4282, 0.25, 0.43]], "relaxed_in": "r²SCAN", "starting_structure": "a calculated one from the Materials Project"}, "ground_state": {"method": "r²SCAN", "program": "our DFT code", "energy_above_hull_meV_per_atom": 0, "magnetic_order": "ferromagnetic", "kind_of_order_is_decided_in_this_method": false}, "notes_on_the_results": {"notes": ["The remaining notes are on the crystal's structure and ground state.", "The magnetic order is undecided, since the lowest states are too close to rank with confidence. DFT often gives a metal weak moments that the real one lacks, so this one's may not be real."]}, "run_times": {"this_property": ["Our DFT code, r²SCAN single point with Bader charges (68 atoms, 84 k-points, spin-polarised): 14 min on 32 vCPUs (Intel Xeon)."]}}